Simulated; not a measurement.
{"formula": "Y2FeIr4Si3", "space_group": "P-4m2", "property": "relaxed structure and formation energy", "method": {"name": "r²SCAN", "program": "our DFT code", "known_error": "On magnetic metals in our tests, it missed measured formation enthalpies by 0.08 eV per atom and volumes by 2% on average. Its competing phases and elements may have used any of our builds. Put on one zero, their energies agreed within 0.13 meV per atom in nine of ten, but about one magnetic run in fifty ended in another state."}, "notes": ["A learned potential took the relaxation's first steps, and DFT finished it. No distortion of lower symmetry was looked for, except any that an order of spins or orbitals brings, so the crystal may be unstable against one.", "The values with spin–orbit coupling rest on a further run, with no atom moved and the spins started along c. All the others leave it out. In our tests on six compounds, our DFT code and VASP differed by 0.01 eV per atom on average in the coupling's effect on the formation energy.", "The hull is built from a list of measured and predicted phases of these elements, in the same method. Most of those were relaxed by a learned potential and then loosely by DFT, which in a few left the potential's cell as it was.", "In our tests the cohesive energies of 22 transition metals missed by 0.4 eV per atom on average, and a compound carries its elements' errors in proportion.", "The states at the Fermi level are averaged over about 0.1 eV.", "A label such as Ir1 counts that element's sites, in the structure's order.", "The formation energy is relative to hcp Y (ferromagnetic in r²SCAN, unlike the real metal; the moments lower that metal by about 40 meV per Y atom), ferromagnetic bcc Fe, fcc Ir and diamond Si.", "Our list of phases has no other structure of this formula, so none was compared.", "r²SCAN puts the magnetic metals Cr, Fe and Co too low in energy beside many of their compounds, so one that has been made can seem unstable, most of all where that element is among its competing phases. In our tests, the formation energies of CoSb, Co₂P, Zr₂Co, HfCo₂, FeGe, FeSi and Cr₃Si lay about 0.1 to 0.2 eV per atom above measured ones, but those of Pt's alloys with Cr or Fe (CrPt₃, FePt, FePt₃ and Fe₃Pt) lay about as far below.", "r²SCAN can give a metal moments that are too large, or that the real one lacks, and can choose the wrong order."], "structure": {"cell": {"a": 4.092, "c": 9.913}, "sites": [["Y", "2g", 0, 0.5, 0.2498], ["Fe", "1a", 0, 0, 0], ["Ir", "1c", 0.5, 0.5, 0.5], ["Ir", "1d", 0, 0, 0.5], ["Ir", "2g", 0, 0.5, 0.8676], ["Si", "1b", 0.5, 0.5, 0], ["Si", "2g", 0, 0.5, 0.6298]], "relaxed_in": "r²SCAN", "before_relaxation": {"source": "a calculated one from the Alexandria database", "space_group": "P-4m2", "cell": {"a": 4.106, "c": 9.995}, "sites": [["Y", "2g", 0, 0.5, 0.2468], ["Fe", "1a", 0, 0, 0], ["Ir", "1c", 0.5, 0.5, 0.5], ["Ir", "1d", 0, 0, 0.5], ["Ir", "2g", 0, 0.5, 0.8667], ["Si", "1b", 0.5, 0.5, 0], ["Si", "2g", 0, 0.5, 0.6299]]}}, "values": {"formation_energy_eV_per_atom": -1.028, "energy_above_hull_meV_per_atom": 6, "cohesive_energy_eV_per_atom": 6.57, "band_gap_eV": 0.0, "states_at_fermi_level_per_eV_per_atom": 0.43, "unenhanced_sommerfeld_coefficient_mJ_per_K2_per_mol_of_atoms": 1.02, "density_g_per_cm3": 10.87, "volume_Å3_per_atom": 16.6, "magnetic_order": "antiferromagnetic", "kind_of_order_is_decided_in_this_method": true, "net_moment_μB_per_formula_unit": 0.0, "formation_energy_with_spin_orbit_eV_per_atom": -1.016, "band_gap_with_spin_orbit_eV": 0.0, "states_at_fermi_level_with_spin_orbit_per_eV_per_atom": 0.48, "dimensions_of_bonding": 3, "is_polar": false, "nearest_neighbours_Å": {"Ir–Si": 2.36, "Fe–Ir": 2.43, "Y–Ir": 3.12}, "neighbours": {"Y": "8 Ir (4 at 3.12 and 4 at 3.22 Å), 6 Si (4 at 3.13 and 2 at 3.21 Å) and 2 Fe at 3.21 Å [1 more Si at 3.77 Å]", "Fe": "4 Ir at 2.43 Å, 4 Si at 2.89 Å and 4 Y at 3.21 Å", "Ir1 and Ir2": "4 Si at 2.42 Å, 4 Ir at 2.89 Å and 4 Y at 3.22 Å", "Ir3": "3 Si (1 at 2.36 and 2 at 2.43 Å), 2 Fe at 2.43 Å and 4 Y at 3.12 Å", "Si1": "4 Ir at 2.43 Å, 4 Fe at 2.89 Å and 4 Y at 3.21 Å [distorted cuboctahedron]", "Si2": "5 Ir (1 at 2.36 and 4 at 2.42 Å) and 4 Y at 3.13 Å"}, "shortest_distances_of_other_pairs_Å": {"Si–Si": 3.87}, "lowest_mixture_of_other_formulas": [{"formula": "YIr2Si2", "space_group": "I4/mmm", "share_of_atoms": 0.5, "formation_energy_eV_per_atom": -1.175, "structure_is_from": "the Materials Project"}, {"formula": "YIr2Si", "space_group": "I4_1/amd", "share_of_atoms": 0.4, "formation_energy_eV_per_atom": -1.115, "structure_is_by_analogy": true}, {"formula": "Fe", "share_of_atoms": 0.1}], "energy_above_that_mixture_meV_per_atom": 6}, "run_times": {"relaxation_and_ground_state": ["The learned potential PET-OMat, first guess at the structure, which DFT may not use (10 atoms): 8 s on 4 vCPUs (AMD EPYC).", "Our DFT code, r²SCAN single point, 4 runs (10 atoms): from 11 s (256 k-points, light settings) to 21 s (324 k-points, spin-polarised, light settings) on 4 vCPUs, summing to 64 s.", "Our DFT code, r²SCAN single point, 8 runs (spin-polarised): from 13 s (20 atoms, 128 k-points, light settings) to 37 s (40 atoms, 81 k-points, light settings) on 16 vCPUs (AMD EPYC), summing to 2.9 min.", "Our DFT code, r²SCAN relaxation, 2 runs (spin-polarised, 5 steps): 17 s (10 atoms, 256 k-points) and 31 s (20 atoms, 147 k-points) on 16 vCPUs (AMD EPYC).", "Our DFT code, r²SCAN single point with band energies (20 atoms, 288 k-points, bands at 87 k-points, spin-polarised): 63 s on 16 vCPUs (AMD EPYC).", "Our DFT code, r²SCAN single point with density of states (20 atoms, 75 k-points, 600-point k-mesh for the density of states, spin-polarised): 29 s on 16 vCPUs (AMD EPYC).", "Our DFT code, r²SCAN+SOC single point with density of states (20 atoms, 75 k-points, 600-point k-mesh for the density of states): 60 s on 16 vCPUs (AMD EPYC).", "Together these used 1.7 vCPU-hours."]}}